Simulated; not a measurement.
{"material": "amorphous Si₅₉Al₄₁ oxynitride with 59% N", "nominal_atomic_percent": {"Al": 17.18, "N": 34.27, "O": 23.82, "Si": 24.73}, "how_its_cells_were_made": "The learned potential PET-MAD-S 1.6 cooled 6 melts of about 105 atoms (starting temperature 3800 to 4100 K) at 83 to 90 K/ps, with its pressure corrected to DFT's, to 45% of their starting temperature, and then to 300 K in a few ps. VASP, in r²SCAN+rVV10 without spin, then relaxed each glass's atoms and volume at 0 K. Springs kept the hot anions from pairing. So fast a quench leaves more disorder than a real glass has, and the composition may really crystallise or unmix.", "cell": "Number 6 of 6. One cell's values scatter about the glass's.", "atoms_in_the_cell": {"Al": 18, "N": 36, "O": 25, "Si": 26}, "structure": {"method": "A learned potential's quench, last relaxed in r²SCAN+rVV10 by our DFT code.", "cubic_cell_side_angstrom": 10.598, "positions_angstrom": {"Al": [[4.03, 6.67, 2.27], [4.09, 10.3, 5.93], [8.99, 2.73, 5.5], [10.1, 8.39, 9.08], [3.97, 3.3, 1.66], [8.05, 0.25, 4.48], [9.32, 8.04, 1.51], [1.14, 3.88, 3.72], [2.95, 4.49, 6.59], [5.0, 0.55, 3.01], [1.8, 2.35, 9.96], [6.31, 3.16, 3.66], [9.31, 2.17, 2.94], [1.86, 1.0, 7.26], [5.58, 6.05, 0.22], [1.13, 9.06, 6.14], [8.55, 5.65, 9.71], [9.59, 6.73, 3.83]], "N": [[6.73, 2.65, 7.31], [1.65, 0.92, 0.49], [9.24, 0.31, 3.06], [4.76, 8.68, 5.38], [10.59, 8.33, 2.93], [7.24, 5.45, 0.34], [6.71, 4.91, 3.23], [1.99, 7.6, 5.15], [4.92, 2.87, 4.9], [0.12, 1.17, 7.99], [0.69, 5.75, 3.93], [8.82, 6.47, 2.26], [4.57, 5.62, 9.34], [4.44, 6.33, 3.99], [8.92, 8.82, 10.48], [3.94, 6.02, 6.54], [0.22, 2.74, 1.8], [5.53, 2.26, 2.09], [5.23, 0.74, 6.95], [2.77, 1.05, 8.88], [7.88, 9.2, 5.39], [10.1, 9.24, 7.33], [1.18, 8.98, 9.63], [1.25, 5.41, 7.06], [5.1, 7.57, 1.1], [4.07, 5.1, 1.31], [1.99, 6.08, 9.93], [3.97, 3.19, 7.56], [9.85, 7.09, 5.61], [4.93, 10.52, 1.32], [3.36, 3.24, 10.37], [7.6, 5.32, 8.15], [5.57, 1.63, 9.61], [7.93, 0.2, 8.49], [0.87, 3.65, 9.03], [2.6, 2.63, 2.87]], "O": [[9.28, 3.29, 7.41], [8.87, 1.0, 6.03], [2.46, 7.43, 2.28], [6.67, 7.67, 3.62], [6.2, 9.31, 9.93], [3.4, 9.12, 10.39], [3.22, 7.8, 8.28], [2.46, 9.99, 6.71], [0.23, 9.94, 5.02], [6.34, 10.38, 3.91], [8.13, 7.76, 7.62], [8.01, 4.18, 5.63], [2.49, 3.97, 4.93], [8.49, 3.56, 1.84], [1.33, 0.24, 2.96], [9.84, 4.88, 0.07], [3.81, 0.63, 4.3], [2.29, 1.79, 5.81], [10.14, 6.54, 8.93], [6.68, 6.35, 5.74], [9.3, 2.46, 9.99], [7.45, 0.59, 0.57], [7.79, 2.15, 4.08], [10.29, 2.97, 4.34], [5.75, 7.44, 7.96]], "Si": [[3.37, 5.02, 10.33], [4.36, 6.64, 8.03], [7.77, 5.19, 1.91], [6.13, 6.2, 4.17], [10.18, 2.65, 8.6], [5.02, 9.07, 0.47], [3.83, 7.2, 5.31], [0.84, 5.4, 8.77], [4.07, 2.29, 9.02], [9.37, 0.25, 7.45], [1.47, 1.54, 2.02], [8.95, 8.33, 6.35], [6.99, 6.65, 7.31], [0.01, 10.04, 3.45], [2.2, 10.35, 10.02], [1.39, 7.34, 3.42], [5.18, 2.47, 6.53], [6.46, 1.13, 8.13], [7.7, 9.97, 10.06], [7.74, 3.98, 7.21], [9.71, 3.41, 0.68], [5.92, 1.19, 0.68], [2.4, 7.81, 9.65], [3.24, 2.34, 4.57], [6.35, 8.87, 4.69], [0.77, 6.27, 5.7]]}}, "density": {"method": "The volume that VASP's r²SCAN+rVV10 gave after the learned potential's quench.", "known_error": "It was 4% from the measured density (root mean square) in 45 oxide glasses and dense films.", "g_per_cm3": 2.96}, "thermal_conductivity": {"method": "Calculated by the harmonic theory of Allen and Feldman, in r²SCAN+rVV10 without spin, by our plane-wave PAW DFT code. That relaxed the cell's atoms again at its volume, to 0.003 eV/Å, and found its force constants by perturbation theory, at 500 eV and Γ. They were interpolated to 4×4×4 wavevectors, with the long-ranged forces of the Born charges. A mode's diffusivity sums its couplings to the others by the heat flux, and we gave that sum's delta function a Gaussian's standard deviation of 1.6 meV, which is four spacings of the lower half of the modes. The modes have Bose–Einstein statistics, and the structure is frozen at every temperature. Anharmonicity, the long free paths of sound waves, any electrons' heat and a film's interfaces are left out.", "known_error": "It usually reads low, and it failed its check on films. For about 55 bulk oxide glasses at room temperature, it gave a median 0.8 of the measured value, and 0.65 to 1.1 for eight in ten. About a quarter of those were measured as diffusivities, which we multiplied by our own heat capacities. For 19 oxide and nitride films the median was 0.8 too, but that range was 0.5 to 1.6, and it predicted the changes between one laboratory's films no better than assuming none. In–Zn and In–Ga–Zn oxides read 0.45 to 0.75, and no oxide of Hf or Zr could be checked. Other temperatures are nearly unchecked, and the cold values can be much lower still, as Si₃N₄'s was at 100 K.", "cautions": ["Some of these results are doubtful; see the notes after them."], "at_300_k_w_per_m_k": 1.3, "along_x_y_and_z_at_300_k_w_per_m_k": [1.3, 1.31, 1.29], "by_temperature_w_per_m_k": {"100 K": 0.492, "150 K": 0.783, "200 K": 1.01, "250 K": 1.17, "300 K": 1.3, "400 K": 1.46, "500 K": 1.56, "600 K": 1.63}, "notes_on_the_results": {"cautions": ["In this cell, halving or doubling the Gaussian changes the value at 100 K by 11%."]}}, "dielectric_response": {"method": "Perturbation theory in r²SCAN+rVV10 by our DFT code, on a shifted 2×2×2 mesh, with the ions' part from the harmonic modes at Γ. One soft mode can dominate that part in a cell.", "known_error": "These weren't themselves checked against measurements. In 356 oxide cells both constants were a median 2% above those of a method in VASP, whose static constant erred by about 25% against measured oxides. That one was 1.6 to 1.8 times too high for five of nine films with much La or Zr, and only 0.4 to 0.6 of the four highest measured constants, those of Nb₂O₅, SrTa₂O₆, LaLuO₃ and a bismuth borate.", "electronic_dielectric_constant": 3.51, "static_dielectric_constant": 8.07, "mean_born_charges_e": {"Al": 2.76, "N": -2.32, "O": -1.95, "Si": 3.18}}, "run_times": ["r²SCAN+rVV10 relaxation, perturbation theory with a field and Allen–Feldman sums in our DFT code (105 atoms): 568 s on 16 vCPUs (AMD EPYC)."]}